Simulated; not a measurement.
{"formula": "AcIBr2", "space_group": "Cmcm", "property": "Bader charges", "method": {"name": "r²SCAN+rVV10, with Bader's analysis of the density", "program": "our DFT code", "known_error": "In our tests on over 100 crystals, our DFT code's and VASP's mean charges of an element differed by 0.01 e in the median, and by about 0.3 e at most, in perchlorates, where our DFT code's match a calculation with all the electrons."}, "notes": ["A Bader charge is not an oxidation state: in a salt it's usually smaller, and in an alloy it also counts how the atoms share the space.", "Our own script averages the atoms' charges, and gives any maximum of the density on a bond between two like atoms of a non-metal or metalloid to those atoms.", "The values leave out spin–orbit coupling.", "The remaining notes are on the crystal's structure and ground state.", "The gap of a halide in r²SCAN+rVV10 is typically 25 to 35% too narrow, by our tests.", "With spin–orbit coupling a gap in r²SCAN+rVV10 is usually too narrow, so it needn't be nearer the real one than the gap without."], "caution": "The crystal's structure or ground state is in some doubt; see the notes after the results.", "structure": {"cell": {"a": 4.768, "b": 12.095, "c": 9.397}, "sites": [["Ac", "4c", 0, 0.2619, 0.25], ["I", "4c", 0, 0.5589, 0.25], ["Br", "8f", 0, 0.148, 0.5595]], "relaxed_in": "r²SCAN+rVV10", "starting_structure": "a calculated one from the Alexandria database"}, "values": {"mean_charges_e": {"Ac": 2.15, "I": -0.68, "Br": -0.74}, "mean_basin_volumes_Å3": {"Ac": 24.6, "I": 45.0, "Br": 32.9}}, "ground_state": {"method": "r²SCAN+rVV10", "program": "our DFT code", "energy_above_hull_meV_per_atom": 5, "magnetic_order": "none"}, "notes_on_the_results": {"notes": ["The remaining notes are on the crystal's structure and ground state.", "The crystal's relaxation moved far from the starting structure.", "The crystal's strongest bonds, judged by their lengths, formed layers before its relaxation, and now form a three-dimensional network."]}, "run_times": {"this_property": ["Our DFT code, r²SCAN+rVV10 single point with Bader charges (8 atoms, 144 k-points): 40 s on 4 vCPUs (Intel Xeon)."]}}